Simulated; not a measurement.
{"formula": "In2(C2O4)(SeO3)2·4H2O", "space_group": "P-1", "property": "lattice thermal conductivity", "of": {"temperature_K": 300}, "method": {"name": "the phonons' Boltzmann equation with three-phonon, four-phonon and isotope scattering, and wave-like tunnelling between branches, on forces from r²SCAN+rVV10", "program": "The DFT code, phono3py 4.13 and FourPhonon 1.3, with our own scripts for the force constants", "known_error": "In our tests near 300 K, some in PBEsol, crystals that were too anharmonic for this method or had imaginary modes came out at 0.3 to 4 times the measured value."}, "notes": ["The crystal is taken as perfectly ordered, and any mixing of its elements on one kind of site, as in a solid solution, would usually lower the conductivity, and greatly if their masses differ widely.", "An element's sites are numbered in the order in which the structure lists them.", "Wavevectors q are in the reciprocal axes of the conventional cell.", "The remaining notes are on the crystal's structure and ground state.", "The gap in r²SCAN+rVV10 is typically 20 to 30% too narrow, by our tests."], "caution": "Some of these results are doubtful; see the notes after them.", "structure": {"cell": {"a": 5.192, "b": 6.742, "c": 9.393, "alpha": 102.73, "beta": 102.87, "gamma": 105.68}, "sites": [["In", "2i", 0.1153, 0.0386, 0.3283], ["H", "2i", 0.1303, 0.6825, 0.7639], ["H", "2i", 0.1127, 0.4807, 0.908], ["H", "2i", 0.1969, 0.7042, 0.6075], ["H", "2i", 0.3808, 0.6902, 0.9914], ["C", "2i", 0.1476, 0.0824, 0.0182], ["Se", "2i", 0.4629, 0.6618, 0.3556], ["O", "2i", 0.0504, 0.6983, 0.6612], ["O", "2i", 0.1868, 0.6356, 0.9269], ["O", "2i", 0.2193, 0.1333, 0.9078], ["O", "2i", 0.2141, 0.1398, 0.5934], ["O", "2i", 0.2332, 0.7638, 0.2671], ["O", "2i", 0.2971, 0.1545, 0.1546], ["O", "2i", 0.4586, 0.7252, 0.5411]], "relaxed_in": "r²SCAN+rVV10", "starting_structure": "a calculated one from the Materials Project"}, "values": {"conductivity_W_per_m_K": null}, "ground_state": {"method": "r²SCAN+rVV10", "program": "dft", "energy_above_hull_meV_per_atom": 37, "magnetic_order": "none"}, "notes_on_the_results": {"notes": ["The conductivity isn't settled, since the calculation gives its phonons a mean width of 75.1% of their frequencies, counting none as over 100%, which is too wide for the method, whose limit is 8%. That width may be the method's error, since the crystal has stiff bonds, with phonons up to 3717 cm⁻¹, and where such bonds swing, as in a molecular ion, this method can overstate four-phonon scattering. Without four-phonon scattering, whose calculated rates are unsure once they are so high, the mean width would be 6.2%. The fitted force constants give no imaginary phonon.", "The mesh of phonons is too coarse for it. Much of the heat would pass by tunnelling between modes, which this method overestimates in a crystal of weakly bound layers, chains or molecules. The solution itself came to 1.33 W/(m K), as a mean over directions. That and the figures below may be far off, and count as no values. In our tests, crystals that were too anharmonic mostly came out at 0.4 to 0.9 times their measured conductivities, but CuI at 4 times. The force constants were fitted to the forces in 142 randomly displaced supercells, with Born charges found by perturbation theory with r²SCAN.", "By direction, the solution came to 1.17 W/(m K) along a, 1.36 along b and 1.14 along c, and its principal values are 0.82, 1.33 and 1.83. The lowest lies 38° from a. The lowest isn't settled, since much of it is tunnelling between modes, which this method overestimates across weakly bound layers or chains.", "The heat capacity is 2.31 MJ/(m³ K). In displacements as large as classical thermal motion's, the cubic forces are 16% of the harmonic ones. The strongest bonds set that figure, which says little of a loosely held atom. Over all the modes, most of which carry little heat, the phonons' widths are on average 75.1% of their frequencies, and would be 6.2% without four-phonon scattering. Four-phonon collisions make 64% of the scattering of those that carry the heat.", "Half of the heat is carried by phonons below 43 cm⁻¹, and nine tenths below 113, in a spectrum that reaches 3717 and whose widest gap runs from 1701 to 3003. Half is carried by free paths of over 3.4 nm, in modes that hold 0.21% of the heat capacity. Half is carried by phonons that are faster than 3.0 km/s, and half by those that live longer than 1.3 ps. These medians follow whichever modes still carry the heat, so more scattering can raise them.", "By frequency, in steps of 50 cm⁻¹ from zero, the shares of the heat are 71, 18, 2, 2, 2 and 1%, with 5% above 300. By branch, counted from the lowest at each wavevector, the first 6 carry 9, 23, 46, 3, 1 and 1%, and the other 78 together 15%.", "These are the 8 modes with the largest shares of the heat on this mesh of 175 wavevectors, each with its number of equivalent wavevectors, its frequency, speed and lifetime, and their joint share: branch 3 at q = (0, 0, 1/5), ×2, 43 cm⁻¹, 5.5 km/s, 4.5 ps, 24.8%; branch 3 at q = (1/7, 0, 0), ×2, 39 cm⁻¹, 3.8 km/s, 2.2 ps, 7.5%; branch 2 at q = (1/7, 0, 0), ×2, 24 cm⁻¹, 3.0 km/s, 2.4 ps, 5.3%; branch 2 at q = (1/7, 0, −1/5), ×2, 27 cm⁻¹, 3.0 km/s, 1.9 ps, 3.8%; branch 3 at q = (1/7, 0, −1/5), ×2, 46 cm⁻¹, 4.0 km/s, 0.81 ps, 3.1%; branch 7 at q = (0, 0, 2/5), ×2, 82 cm⁻¹, 4.2 km/s, 0.74 ps, 2.1%; branch 3 at q = (0, 1/5, −1/5), ×2, 44 cm⁻¹, 4.1 km/s, 0.48 ps, 2.0%; branch 2 at q = (0, 0, 1/5), ×2, 16 cm⁻¹, 2.0 km/s, 2.7 ps, 2.0%. The modes nearest Γ also stand for the longer waves that the mesh misses, so their shares, and those of the lowest frequencies, depend on the mesh. The four-phonon rates are sampled at random, so the lifetime and share of a mode that is scattered mostly that way can be far off.", "It would be 52% higher without four-phonon scattering, the same with one isotope of each element, and the same by relaxation times, which treat every collision as resisting the flow. Tunnelling between modes gives 91% of it, or 1.2 W/(m K), which is left out of the shares of the heat above. In grains of 100 nm, whose walls scatter every phonon, it is 1.32 W/(m K), or 99% as much. That includes 1.2 W/(m K) of tunnelling, which was calculated again with the walls' scattering added to the modes' widths. Of the heat in those grains, tunnelling aside, half is carried below 43 cm⁻¹ and nine tenths below 133, and the lowest three branches carry 77%. Tunnelling isn't calculated again for the mean values without four-phonon scattering and with one isotope of each element, but is held at 1.2 W/(m K).", "By the fitted force constants, the lowest optical mode at Γ is 50 cm⁻¹, with 85% of its kinetic energy on O (39% on O4 and 32% on O5); and the lowest mode of the waves that double the cell, at q = (0, 1/2, 0), is 23 cm⁻¹, moving the atoms mostly along a, with 39% of its kinetic energy on O (10% on O5), 37% on In and 20% on Se. Under 40 cm⁻¹ the fit can be off by tens of cm⁻¹, and can hide a weak instability. A mode can be low because its atoms are heavy, so these shares needn't show which atom is held most loosely.", "At 300 K its phonons are strongly damped. Heat then also shifts their frequencies, which is left out, and can change the value by a third or more. The widths and the four-phonon share may be too high, and the conductivity too low, since the crystal has stiff bonds, with phonons up to 3717 cm⁻¹, and where such bonds swing, as in a molecular ion, this method can overstate four-phonon scattering. Hydrogen's zero-point motion is large, and its effect on the force constants is left out. In our test, r²SCAN gave LiH 1.5 times its measured conductivity, and NaH 3 times a pressed pellet's.", "A separate calculation of its harmonic spectrum, by frozen waves, found no imaginary mode at its own wavevectors."]}, "run_times": {"this_property": ["Drawing of randomly displaced supercells: 5 s on 4 vCPUs (Intel Xeon).", "r²SCAN+rVV10 single point, 146 runs: from 5 s (84 atoms, 4 k-points) to 43 s (140 atoms, 6 k-points) on 16 vCPUs, summing to 26 min.", "r²SCAN DFPT permittivity and Born charges with their ground state (28 atoms, 40 k-points, further k-points of its own for the field's response): 17 s on 16 vCPUs (Intel Xeon).", "phono3py and FourPhonon, phonon Boltzmann transport with three-phonon scattering and randomly sampled four-phonon processes, after a fit of force constants to given forces (28 atoms, 175 three-phonon q-points): 21 min on 32 vCPUs (AMD EPYC).", "Together these used 18 vCPU-hours."]}}